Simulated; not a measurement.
{"reaction": "[WO₂F(OH)(H₂O)₂] + e⁻ ⇌ [WOF(OH)₃]⁻ + H₂O", "what": "Reduction of W(VI) with 1 × fluoride, at a net charge of 0, to W(V), with no proton", "ligand": {"name": "fluoride", "as_a_neutral_molecule": "HF", "SMILES_without_its_movable_protons,_and_with_its_donors_numbered": "[F-:1]"}, "about": "An equilibrium in water at 25 °C and infinite dilution, of the sort that decides what wet etches, cleans and polishes dissolve and keep in solution. A complex here has one central atom, and is given in its lowest form found, with whatever number of bound waters that has. Ions and ligands are crossed to fill series, so many of these species would really precipitate, polymerise or react further, or form too slowly to be seen, and none of that is considered.", "series": ["Reduction of M(VI) with 1 × fluoride, at a net charge of 0, to M(V), with no proton", "Reduction of W(VI) with 1 × L, at a net charge of 0, to W(V), with no proton", "Reduction of W(VI) with n × fluoride, at a net charge of 0, to W(V), with no proton", "Reduction of W(VI) with 1 × fluoride, at a net charge of q, to W(V), with no proton"], "method": {"solvent": "There are two models of the water, both inside a continuum. The fuller one gives each solute 12 explicit outer waters, beyond any that are bound to its centre. The other has no outer waters. The continuum has no hydrogen bonds, and hydrates small or highly charged ions too weakly, so without outer waters a reaction that neutralises charge is often too favourable by many powers of ten.", "structures": "The learned potential OrbMol-v2, with a cheap continuum and corrections from DFT, searched the number of bound waters, the donors, the protons' places, the shape and the conformation. The lowest forms were then relaxed in B3LYP-D4 by PySCF, in C-PCM water with SMD's radii, with def2-SVP on H to F, def2-TZVP on heavier atoms (less the main groups' f functions), and diffuse functions on N, chalcogens and halogens. They were ranked by their free energy in ωB97M-V, the main method, less 8 kJ/mol for each bound water, which is our estimate of its gain from outer waters. The lowest was given outer waters, as were any close second and any likely form with one or two more bound waters, which may last only among outer ones. The lowest of those was then taken, by that method and the potential's vibrations, or by DFT's own where those were in doubt. It's used in every method. The model with no outer waters uses the form from which that cluster was begun, which needn't be its own lowest. Except under its clusters, a species is described below as it is with no outer waters.", "outer_waters": "The learned potential searched about 250 arrangements of the outer waters on that form, and B3LYP-D4 relaxed the whole of the likeliest cluster in which the solute keeps its protons and ligands. Its vibrations are from one-sided differences of DFT's forces, less the potential's estimate of their anharmonic error. A solute X has the chemical potential of X(H₂O)₁₂, less that of (H₂O)₁₂ at a twelfth of the liquid's concentration. One minimum so stands for the liquid's many arrangements. Bound waters may come off as it relaxes, which leaves more than 12 outer ones, and those further ones are subtracted at water's own chemical potential. The solute's conformation isn't searched again among the waters, so it may keep an inner hydrogen bond that they would really open. A free ligand, or an ion with only water's ligands, usually has the mean of two or three independent searches. Any CCSD(T) value with outer waters is ωB97M-V's, plus what CCSD(T) changes in the reaction without them, in which each proton is for this counted as H₃O⁺ less H₂O. There is none if a species has another form among the waters.", "free_energies": "All methods share the terms for nuclear motion: a rigid rotor with B3LYP-D4's unscaled harmonic vibrations, from differences of its forces, with Grimme's free-rotor entropy for modes under about 100 cm⁻¹. Small imaginary wavenumbers, which waters' nearly free turns often give, count as real. The terms include the spin's multiplicity and the symmetry number, which for a complex and its clusters is that of its donors on the nearest ideal polyhedron, halved if it's chiral and its ligand isn't. A linear complex has the whole molecule's, if that is larger. Other forms, conformers and orbital degeneracy aren't counted. Solutes are at 1 mol/L, and water is the pure liquid.", "stand_ins": "So it searched again, with a closed-shell element standing in for the centre, for the outer waters of [WO₂F(OH)(H₂O)₂], and for the forms and outer waters of [WOF(OH)₃]⁻. DFT relaxed both results with the real element, and the second was taken if it was clearly lower or a new form.", "energies": "Final energies are single points by PySCF, in the def2-TZVPD basis with density fitting, in SMD's continuum of water at 25 °C, with SMD18's radii for Br and I and at least 2 Å for each metal. Elements past Kr have def2's scalar-relativistic core potentials, and there is no other relativity, no spin–orbit coupling and no counterpoise correction. The second continuum is C-PCM, with 1.2 times the van der Waals radii (1.32 Å for H, and at least 2.4 Å for metals) and no surface tensions. The values in a vacuum are on the same structures. There most ions with two or more negative charges don't bind their last electrons, which only the basis holds in. Open shells are unrestricted. Several fillings of the centre's open shell were tried where its levels lie close.", "water": "With outer waters, a water molecule's chemical potential is the step from (H₂O)₁₂ to (H₂O)₁₃, by the means of about 16 searches of each. Without them, it's that of one molecule in the continuum, at 55.34 mol/L.", "protons": "With outer waters, the proton's chemical potential is calculated, as the step from (H₂O)₁₂ to H⁺(H₂O)₁₂. Without them it isn't calculated: its hydration free energy is −1112.5 kJ/mol, which Tissandier and colleagues derived from measurements (as given by Kelly, Cramer and Truhlar, J. Phys. Chem. B 111, 408).", "electrons": "The electron is at the standard hydrogen electrode, with H₂ gas at 1 bar calculated in the same method.", "properties": "Charges, spins and Wiberg's bond orders are of ωB97M-V's orbitals in SMD, in intrinsic atomic orbitals that are built on the free atoms' Hartree–Fock orbitals. The frontier levels are that calculation's too, where the lowest empty one is often a diffuse state, and the dipole is about the centre of mass.", "tests": "Of 464 species that were searched again with twice the starts, 13 came out over 14 kJ/mol lower with outer waters, which is 2.5 powers of ten in a constant, and 13 as much higher. The largest fall was 25 kJ/mol. Of 925 searches of outer waters on ions that had several, 1 ended over 25 kJ/mol above their middle one, or the lower of two. Such a stray is left out, but wouldn't be noticed in a complex with a ligand, which nearly always has only one. In 189 reactions with no outer waters, ωB97M-V/def2-QZVPPD was 2.9 kJ/mol from the main method on average (4.2% of their free energies' mean size). In 189 reactions with no outer waters, ωB97M-V by Psi4 was 0.9 kJ/mol from the main method on average (1.3% of their free energies' mean size).", "runs": "The runs below include those on rival forms, whose warnings needn't apply to the forms that are used."}, "results": [{"model": "with 12 outer waters", "equation": "[WO₂F(OH)(H₂O)₂] + e⁻ ⇌ [WOF(OH)₃]⁻ + H₂O", "known_error": "Against 76 potentials that were measured, or follow from measured constants, ωB97M-V's values with 12 outer waters were 0.20 V off on average (34% of their mean size), with a mean error of +0.12. The other methods' average misses were: PBE0-D3(BJ) 0.19, r²SCAN-D4 0.31, CCSD(T) 0.08 (on 12). Between like-charged cases that differ only in the ion or the ligand, the 104 changes were off by 35% of their measured mean size, and 96% of the 83 of 0.2 V or more had the right sign. Within one oxidation state, the 46 changes were off by 14% of their measured mean size, and 100% of the 35 of 0.2 V or more had the right sign. The check of ωB97M-V, whose marks were 0.3 V, 50% and 85%, was passed. For the 5 with this case's charges, the mean error was +0.05, with a standard deviation of 0.33. Too few have this ion or this ligand to give an error for those.", "scatter": "Independent searches of one solute's outer waters scatter by about 6 kJ/mol, which here is a standard deviation of about 0.08 in the value.", "standard potential against the hydrogen electrode, in V": {"ωB97M-V": -0.62, "PBE0-D3(BJ)": -0.57, "r²SCAN-D4": -0.91}, "agreement": "The 3 methods agree in sign, and span 0.34, or 55% of ωB97M-V's value. They share the structures and the model of the water, whose errors aren't in that spread."}, {"model": "with no outer waters", "equation": "[WO₂F(OH)(H₂O)₂] + e⁻ ⇌ [WOF(OH)₃]⁻ + H₂O", "known_error": "Against 76 potentials that were measured, or follow from measured constants, ωB97M-V's values with no outer waters were 0.47 V off on average (83% of their mean size), with a mean error of +0.43. The other methods' average misses were: PBE0-D3(BJ) 0.36, r²SCAN-D4 0.27, LC-ωPBE-D3(BJ) 0.44, CCSD(T) 0.29 (on 12). Between like-charged cases that differ only in the ion or the ligand, the 104 changes were off by 29% of their measured mean size, and 99% of the 83 of 0.2 V or more had the right sign. Within one oxidation state, the 46 changes were off by 18% of their measured mean size, and 100% of the 35 of 0.2 V or more had the right sign. The check of ωB97M-V, whose marks were 0.3 V, 50% and 85%, was missed. For the 5 with this case's charges, the mean error was +0.32, with a standard deviation of 0.23. Too few have this ion or this ligand to give an error for those.", "standard potential against the hydrogen electrode, in V": {"ωB97M-V": -0.42, "PBE0-D3(BJ)": -0.61, "r²SCAN-D4": -0.9, "LC-ωPBE-D3(BJ)": -0.47}, "agreement": "The 4 methods agree in sign, and span 0.48, or 114% of ωB97M-V's value. They share the structures and the model of the water, whose errors aren't in that spread.", "in_another_continuum": {"ωB97M-V in C-PCM": -0.4}}], "free_energy's_parts_kJ_per_mol, with H₂ as the reductant": {"ωB97M-V energy in a vacuum": 1338.1, "ωB97M-V SMD solvation": -133.3, "the protons' cited hydration": -1112.5, "B3LYP-D4 nuclear motion, with spin and symmetry": -51.6, "total with no outer waters": 40.7, "ωB97M-V change to the model with outer waters": 19.3, "total with 12 outer waters": 60.1}, "species": [{"species": "[WO₂F(OH)(H₂O)₂]", "spin": "singlet", "coordination_number": 6, "shape": "distorted octahedral", "opposite_each_other": ["F and OH", "H₂O and O", "H₂O and O"], "bonds_to_the_centre": [{"donor": "F", "B3LYP-D4_lengths_Å": [1.933], "ωB97M-V_bond_orders": [0.58]}, {"donor": "O", "B3LYP-D4_lengths_Å": [1.73, 1.733], "ωB97M-V_bond_orders": [1.69, 1.66]}, {"donor": "OH", "B3LYP-D4_lengths_Å": [1.921], "ωB97M-V_bond_orders": [0.8]}, {"donor": "H₂O", "B3LYP-D4_lengths_Å": [2.318, 2.351], "ωB97M-V_bond_orders": [0.22, 0.2]}], "ωB97M-V_charges_e": {"W": 2.1, "F": -0.57, "O, on average": -0.71, "OH": -0.41, "H₂O, on average": 0.15}, "most_positive_proton": {"on": "O", "ωB97M-V_charge_e": 0.44, "B3LYP-D4_bond_length_Å": 0.972}, "ωB97M-V_levels_eV": {"highest filled": -10.889, "lowest empty": 0.642}, "ωB97M-V_dipole_D": 14.79, "ωB97M-V_SMD_solvation_energy_kJ_per_mol": -184.7, "B3LYP-D4_zero_point_energy_kJ_per_mol": 185.5, "symmetry_number": 1, "searched": {"relaxations by the learned potential": 264, "constitutions ranked by DFT": 11, "forms that DFT began to relax": 6}, "B3LYP-D4_harmonic_wavenumbers_cm⁻¹": "71 132 143 159 171 202 209 216 238 283 292 304 309 351 383 439 555 600 613 620 803 901 977 1573 1584 3738 3740 3783 3813 3817", "B3LYP-D4_atoms_Å": "W 0.000 0.000 0.000; F -0.100 -1.595 1.089; O 0.449 1.119 1.245; O -0.764 1.160 -1.326; O -2.161 0.117 0.918; O 1.477 -0.341 -0.834; O -1.178 -1.543 -1.267; H -1.852 -1.192 -1.873; H -1.571 1.656 -1.114; H -2.467 1.016 1.125; H -2.876 -0.291 0.400; H -1.585 -2.297 -0.807", "its_clusters_with_outer_waters": [{"hydrogen_bonds_given_to_the_outer_waters": 5, "hydrogen_bonds_taken_from_them": 6, "ωB97M-V_charge_on_them_e": 0.12, "B3LYP-D4_bonds_to_the_centre_Å": {"F": [1.927], "O": [1.737, 1.754], "OH": [1.917], "H₂O": [2.216, 2.34]}, "ωB97M-V_chemical_potential_less_that_with_no_outer_waters_kJ_per_mol": -0.8}], "the_first_cluster's_B3LYP-D4_atoms_Å": "W 0.000 0.000 0.000; F 0.006 -1.368 1.356; O 0.654 1.262 1.028; O -0.847 1.061 -1.353; O -2.056 0.346 1.062; O 1.376 -0.516 -0.926; O -1.257 -1.599 -0.881; H -1.508 -1.465 -1.840; H -1.834 1.104 -1.415; H -1.968 1.142 1.654; H -2.760 0.563 0.396; H -2.045 -2.026 -0.424; O 0.989 -1.639 -3.554; H 1.304 -0.884 -4.110; H 1.166 -1.348 -2.637; O -4.347 -1.537 -2.081; H -3.628 -1.700 -2.717; H -4.097 -2.078 -1.298; O -3.320 -2.861 0.140; H -2.963 -3.784 0.155; H -3.393 -2.557 1.078; O -3.219 -1.678 2.599; H -4.050 -1.341 2.966; H -2.804 -0.906 2.150; O -2.065 -5.290 0.030; H -1.241 -4.950 -0.399; H -2.448 -5.909 -0.609; O -3.540 0.866 -1.120; H -4.213 1.553 -1.229; H -3.912 0.027 -1.506; O 0.169 -4.041 -1.012; H 0.375 -4.219 -1.942; H -0.223 -3.142 -1.011; O -1.695 -1.372 -3.491; H -0.716 -1.498 -3.631; H -1.863 -0.451 -3.744; O 0.642 2.388 -3.245; H 0.076 1.927 -2.581; H 0.061 3.046 -3.657; O -1.326 2.415 2.622; H -0.470 2.254 2.171; H -1.607 3.295 2.325; O 2.770 0.779 2.816; H 2.029 0.975 2.204; H 2.650 1.402 3.548; O 1.767 0.589 -4.972; H 1.321 0.656 -5.829; H 1.334 1.273 -4.401"}, {"species": "[WOF(OH)₃]⁻", "spin": "doublet", "spins_tried": ["doublet"], "ωB97M-V_⟨S²⟩": 0.754, "coordination_number": 5, "shape": "distorted trigonal bipyramidal", "opposite_each_other": ["F and OH"], "bonds_to_the_centre": [{"donor": "F", "B3LYP-D4_lengths_Å": [1.989], "ωB97M-V_bond_orders": [0.53]}, {"donor": "O", "B3LYP-D4_lengths_Å": [1.733], "ωB97M-V_bond_orders": [1.67]}, {"donor": "OH", "B3LYP-D4_lengths_Å": [1.976, 1.976, 1.978], "ωB97M-V_bond_orders": [0.7, 0.7, 0.7]}], "ωB97M-V_charges_e": {"W": 1.96, "F": -0.64, "OH, on average": -0.51, "O": -0.78}, "ωB97M-V_spin_on_the_centre": 0.95, "most_positive_proton": {"on": "O", "ωB97M-V_charge_e": 0.39, "B3LYP-D4_bond_length_Å": 0.97}, "ωB97M-V_levels_eV": {"highest filled": -7.411, "lowest empty": 0.856}, "ωB97M-V_dipole_D": 6.27, "ωB97M-V_SMD_solvation_energy_kJ_per_mol": -287.2, "B3LYP-D4_zero_point_energy_kJ_per_mol": 116.8, "symmetry_number": 1, "searched": {"relaxations by the learned potential": 264, "constitutions ranked by DFT": 12, "forms that DFT began to relax": 14}, "other_forms": [{"form": "[WOF(OH)₃(H₂O)]⁻", "spin": "doublet", "shape": "octahedral", "donors": {"F": 1, "O": 1, "OH": 3, "H₂O": 1}, "free_energy_above_it_with_no_outer_waters_kJ_per_mol": {"ωB97M-V": 7.0, "PBE0-D3(BJ)": 13.1, "r²SCAN-D4": 7.5, "LC-ωPBE-D3(BJ)": 10.2}}], "B3LYP-D4_harmonic_wavenumbers_cm⁻¹": "82 194 210 234 246 254 260 345 390 420 496 551 558 609 747 807 901 932 3760 3763 3768", "B3LYP-D4_atoms_Å": "W 0.000 0.000 0.000; F -1.756 0.900 0.246; O 0.626 1.397 1.250; O 0.417 0.365 -1.642; O -1.109 -1.630 0.139; O 1.538 -1.027 0.701; H 1.496 1.210 1.636; H -0.640 -2.470 0.266; H 1.532 -1.987 0.559", "forms_compared_with_outer_waters": {"about": "Each is from its own search, and as DFT left it. Their free energies are by ωB97M-V and the learned potential's vibrations, and are unsure by about 10 kJ/mol. ", "forms": [{"form": "[WOF(OH)₃]⁻", "spin": "doublet", "shape": "trigonal bipyramidal", "donors": {"F": 1, "OH": 3, "O": 1}, "free_energy_kJ_per_mol": 0}, {"form": "[WOF(OH)₃(H₂O)]⁻", "spin": "doublet", "shape": "octahedral", "donors": {"F": 1, "O": 1, "OH": 3, "H₂O": 1}, "free_energy_kJ_per_mol": 13}]}, "its_clusters_with_outer_waters": [{"hydrogen_bonds_given_to_the_outer_waters": 3, "hydrogen_bonds_taken_from_them": 7, "ωB97M-V_charge_on_them_e": -0.28, "B3LYP-D4_bonds_to_the_centre_Å": {"F": [1.998], "O": [1.726], "OH": [1.966, 1.981, 1.999]}, "ωB97M-V_chemical_potential_less_that_with_no_outer_waters_kJ_per_mol": 2.4}], "the_first_cluster's_B3LYP-D4_atoms_Å": "W 0.000 0.000 0.000; F -1.685 1.074 0.027; O 0.641 1.430 1.188; O 0.490 0.169 -1.646; O -1.238 -1.505 0.355; O 1.413 -1.180 0.780; H 1.575 1.426 1.520; H -0.774 -2.357 0.554; H 1.227 -2.133 0.663; O -0.190 -3.715 3.579; H -1.120 -3.561 3.805; H 0.239 -2.824 3.641; O -3.185 -2.674 -1.105; H -2.537 -2.133 -0.585; H -4.035 -2.548 -0.656; O 1.119 -1.310 3.541; H 0.525 -0.552 3.757; H 1.246 -1.230 2.566; O 3.754 -1.638 4.183; H 2.786 -1.461 4.090; H 4.086 -0.932 4.758; O -0.394 3.943 1.440; H -1.026 3.876 2.171; H -0.039 3.025 1.337; O -1.872 -5.067 -0.604; H -2.439 -5.661 -0.090; H -2.429 -4.270 -0.782; O -2.589 -1.010 2.695; H -2.099 -1.262 1.873; H -2.683 -1.829 3.203; O -0.675 0.803 3.667; H -1.409 0.217 3.373; H -0.283 1.136 2.832; O 4.041 -0.847 1.490; H 4.051 -1.193 2.410; H 3.119 -1.020 1.176; O 0.149 -3.825 0.833; H -0.527 -4.378 0.375; H -0.019 -3.917 1.801; O 3.215 1.688 2.065; H 3.620 0.802 1.882; H 3.231 1.774 3.030; O -4.226 0.502 0.938; H -3.913 -0.075 1.663; H -3.386 0.763 0.510"}], "run_times": ["a search by a learned potential (OrbMol-v2, with a cheap continuum), with single points by B3LYP-D4 in C-PCM water in PySCF, 2 runs (3 to 15 atoms): 18 to 124 s each on 8 vCPUs (AMD EPYC).", "relaxation of the likeliest forms by B3LYP-D4 in C-PCM water, in PySCF, 3 runs (12 atoms): 301 to 397 s each on 8 vCPUs (AMD EPYC).", "a search by a learned potential (OrbMol-v2, with a cheap continuum), with single points and forces by B3LYP-D4 in C-PCM water in PySCF, 2 runs (12 to 15 atoms): 191 to 199 s each on 8 vCPUs (AMD EPYC).", "relaxation of the likeliest forms by B3LYP-D4 in C-PCM water, in PySCF (3 atoms): 17 s on 4 vCPUs (AMD EPYC).", "vibrations by B3LYP-D4 in C-PCM water, in PySCF, 4 runs (2 to 12 atoms): 5 to 356 s each on 4 vCPUs (AMD EPYC).", "def2-TZVPD single points in PySCF, in four functionals in SMD water, and in ωB97M-V also in C-PCM and a vacuum, 9 runs (2 to 12 atoms): 5 to 461 s each on 4 vCPUs (AMD EPYC).", "a search for forms with more bound waters by a learned potential (OrbMol-v2, with a cheap continuum), with single points by B3LYP-D4 in C-PCM water in PySCF (15 atoms): 49 s on 8 vCPUs (AMD EPYC).", "a search of outer waters by a learned potential (OrbMol-v2, with a cheap continuum), 3 runs (45 to 48 atoms): 564 to 841 s each on 32 vCPUs (AMD EPYC, Intel Xeon).", "relaxation with outer waters by B3LYP-D4 in C-PCM water, in PySCF, 6 runs (45 to 48 atoms): 683 to 1,259 s each on 16 vCPUs (AMD EPYC, Intel Xeon).", "a search of outer waters by a learned potential (OrbMol-v2, with a cheap continuum), with a closed-shell stand-in for the centre, 3 runs (45 to 48 atoms): 698 to 1,485 s each on 32 vCPUs (AMD EPYC, Intel Xeon).", "vibrations with outer waters by B3LYP-D4 in C-PCM water, in PySCF, 4 runs (45 to 48 atoms): 1,512 to 1,810 s each on 32 vCPUs (AMD EPYC, Intel Xeon).", "def2-TZVPD single points in PySCF, in three functionals in SMD water, 3 runs (45 to 48 atoms): 1,035 to 1,183 s each on 16 vCPUs (AMD EPYC, Intel Xeon).", "a search by a learned potential (OrbMol-v2, with a cheap continuum and a closed-shell stand-in for the centre), with single points and forces by B3LYP-D4 in C-PCM water in PySCF (12 atoms): 203 s on 8 vCPUs (Intel Xeon).", "vibrations by B3LYP-D4 in C-PCM water, in PySCF (12 atoms): 145 s on 16 vCPUs (Intel Xeon).", "relaxation by B3LYP-D4 in C-PCM water, in PySCF (2 atoms): 17 s on 4 vCPUs (AMD EPYC)."]}